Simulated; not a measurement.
{"formula": "La2TiNbN5", "space_group": "Cmc2_1", "property": "refractive index and optical absorption", "method": {"name": "r²SCAN by independent particles, moved to HSE06's gap, without excitons, local fields, phonons or spin–orbit coupling", "program": "dft", "known_error": "In our tests on 54 crystals with direct gaps over 1.2 eV, it missed the refractive index measured below the gap by 3% on average, while Abbe numbers were about a quarter too high, and absorption near the edge was often only half the measured."}, "notes": ["r²SCAN misplaces the f levels of La, so the transitions from or to them are unreliable.", "The onsets share the error of HSE06's gap. In our tests on 150 semiconductors to which it gave 1 to 4 eV, HSE06 missed the measured gap by 0.3 eV on average, and was up to about 1 eV too narrow in ionic ones.", "Coordinates of k are in the reciprocal axes of the conventional cell."], "caution": "Some of these results are doubtful; see the notes after them.", "values": {"refractive_index_at_long_wavelengths": 3.01, "electronic_permittivity": 9.07, "refractive_index_at_589_nm": 3.37, "refractive_index_at_589_nm_by_polarisation": {"along a": 3.6, "along b": 3.33, "along c": 3.17}, "birefringence_at_long_wavelengths": 0.256, "birefringence_at_589_nm": 0.427, "abbe_number": null, "onset_of_direct_absorption_at_1_per_μm_eV": 1.51, "onset_above_band_gap_eV": 0.43, "onset_of_direct_absorption_at_10_per_μm_eV": 2.55, "direct_absorption_at_589_nm_per_μm": 5.1, "efficiency_of_an_ideal_solar_cell_0.5_μm_thick_by_direct_absorption_percent": 20.3}, "structure": {"cell": {"a": 3.361, "b": 13.988, "c": 10.683}, "sites": [["La", "4a", 0, 0.1056, 0], ["La", "4a", 0, 0.1355, 0.3824], ["Ti", "4a", 0, 0.453, 0.2303], ["Nb", "4a", 0, 0.2195, 0.6668], ["N", "4a", 0, 0.0508, 0.6432], ["N", "4a", 0, 0.2804, 0.0354], ["N", "4a", 0, 0.3157, 0.2888], ["N", "4a", 0, 0.3547, 0.6842], ["N", "4a", 0, 0.4967, 0.8929]], "relaxed_in": "r²SCAN", "starting_structure": "a calculated one from the Alexandria database"}, "ground_state": {"method": "r²SCAN", "program": "dft", "energy_above_hull_meV_per_atom": 43, "magnetic_order": "none"}, "notes_on_the_results": {"notes": ["Every transition is moved up by 0.50 eV, which makes the least direct gap 1.39 eV, as in HSE06. The band gap in HSE06 is 1.07 eV, and without phonons nothing is absorbed between the two.", "The transition across r²SCAN's least direct gap, at a point near k = (0, 0.5, 0), is weak: its Kane energy 2|p|²/m is 0.06 eV, as a mean over polarisations (0.00 along a, 0.02 along b and 0.18 along c). The first transition at that point whose mean Kane energy is 1 eV or more lies 2.34 eV higher.", "Some polarisation reaches 1 per μm at 1.41 eV, and at 1.62 eV all of them do, a spread of 0.21 eV. By axis, it is first reached at 1.62 eV along a, 1.62 eV along b and 1.41 eV along c.", "Up to 8 eV, the mean ε₂, smoothed by 0.1 eV, has peaks of 8.9 at 5.9 eV and 8.8 at 7.6 eV.", "Light of 589 nm lies above the direct gap, so the index there is the real part of a complex one, which we haven't tested and which can change fast with the wavelength. The mean index rises by 0.1930 from 656 to 486 nm, for an Abbe number of 12.3, which doesn't count, since the crystal absorbs at or near those wavelengths.", "Sunlight (AM1.5G) offers 44.8 mA/cm² above the band gap of 1.07 eV, of which a film 500 nm thick on a mirror, with no reflection at its front, absorbs 28.6 by direct transitions. With only the radiative loss of a perfect absorber with that gap, a film's efficiency would be 20.3%. With so indirect a gap a real film also absorbs with a phonon's help, as silicon does, and could be far more efficient.", "The remaining notes are on the crystal's structure and ground state.", "At its size, the gap in r²SCAN is typically 20 to 40% too narrow, by our tests, and can be under half the real one."]}, "run_times": {"this_property": ["HSE06 single point with band energies (18 atoms, 80 k-points, bands at 3 k-points): 76 s on 16 vCPUs (AMD EPYC).", "r²SCAN single point with independent-particle optics, 2 runs (18 atoms, 144 k-points): 58 s (1 k-point for the optics, 92 empty bands) and 22 min (123 empty bands, k·p interpolation between the k-points) on 4 vCPUs (AMD EPYC).", "Together these used 1.9 vCPU-hours."]}}